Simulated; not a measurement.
{"formula": "TlCdBr3", "space_group": "Pnma", "property": "Bader charges", "method": {"name": "r²SCAN+rVV10, with Bader's analysis of the density", "program": "our DFT code", "known_error": "In our tests on over 100 crystals, our DFT code's and VASP's mean charges of an element differed by 0.01 e in the median, and by about 0.3 e at most, in perchlorates, where our DFT code's match a calculation with all the electrons."}, "notes": ["A Bader charge is not an oxidation state: in a salt it's usually smaller, and in an alloy it also counts how the atoms share the space.", "Our own script averages the atoms' charges, and gives any maximum of the density on a bond between two like atoms of a non-metal or metalloid to those atoms.", "The values leave out spin–orbit coupling.", "The remaining notes are on the crystal's structure and ground state.", "Without spin–orbit coupling, the gap in r²SCAN+rVV10 of a halide of Tl or Pb is typically about 10% too narrow.", "With spin–orbit coupling a gap in r²SCAN+rVV10 is usually too narrow, so it needn't be nearer the real one than the gap without."], "values": {"mean_charges_e": {"Tl": 0.71, "Cd": 1.08, "Br": -0.6}, "mean_basin_volumes_Å3": {"Tl": 30.1, "Cd": 17.0, "Br": 33.4}}, "structure": {"cell": {"a": 9.331, "b": 4.115, "c": 15.331}, "sites": [["Tl", "4c", 0.0666, 0.25, 0.1758], ["Cd", "4c", 0.3333, 0.25, 0.9431], ["Br", "4c", 0.2093, 0.25, 0.7856], ["Br", "4c", 0.3361, 0.25, 0.5067], ["Br", "4c", 0.4744, 0.25, 0.1056]], "relaxed_in": "r²SCAN+rVV10", "starting_structure": "a measured one from the Crystallography Open Database"}, "ground_state": {"method": "r²SCAN+rVV10", "program": "our DFT code", "energy_above_hull_meV_per_atom": 0, "magnetic_order": "none"}, "run_times": {"this_property": ["Our DFT code, r²SCAN+rVV10 single point with Bader charges (20 atoms, 72 k-points): 20 s on 16 vCPUs (AMD EPYC)."]}}